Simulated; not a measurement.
{"formula": "LuSi", "space_group": "Cmcm", "property": "relaxed structure and ground state", "method": {"name": "rev-vdW-DF2", "program": "VASP 6.6.1", "in_general": "The crystal is relaxed with density functional theory in VASP, a plane-wave PAW code, using rev-vdW-DF2, a nonlocal van der Waals functional, with spin. DFT starts from a learned potential's guess (PET-MAD or PET-OMat) where that lies near the starting structure, and from the starting structure too where the guess goes far. A few collinear magnetic orders are tried wherever a moment survives, and the relaxation keeps the starting symmetry unless such an order lowers it. All this is at 0 K, for perfectly ordered crystals, without zero-point energy, spin–orbit coupling or a Hubbard U. VASP gives the energies, forces and stresses, and our own optimiser moves the atoms and the cell, with the stress corrected for the finite cutoff."}, "structure": {"cell": {"a": 4.13, "b": 10.225, "c": 3.743}, "sites": [["Lu", "4c", 0, 0.1406, 0.25], ["Si", "4c", 0, 0.4203, 0.25]], "relaxed_in": "rev-vdW-DF2", "starting_structure": "a calculated one from the Materials Project", "before_relaxation": {"space_group": "Cmcm", "cell": {"a": 4.155, "b": 10.261, "c": 3.744}, "sites": [["Lu", "4c", 0, 0.1407, 0.25], ["Si", "4c", 0, 0.4216, 0.25]]}}, "values": {"volume_Å3_per_atom": 19.76, "density_g_per_cm3": 8.53, "formation_energy_eV_per_atom": -0.801, "band_gap_eV": 0.0, "magnetic_order": "none"}, "notes_on_the_results": {"notes": ["Relaxed LuSi: space group Cmcm, 4 atoms in the primitive cell, 19.76 Å³ per atom, 8.53 g/cm³", "Neighbours: Lu has 7 Si (5 at 2.86 and 2 at 3.06 Å) and 6 Lu (2 at 3.43 and 4 at 3.57 Å). Si has 2 Si at 2.48 Å (98° apart) and 7 Lu (5 at 2.86 and 2 at 3.06 Å).", "Formation energy: −0.801 eV per atom, from hcp Lu (space group P6_3/mmc) and Si (space group Fd-3m).", "Magnetism: no moments. No lower state came from starting with parallel spins.", "Band gap (rev-vdW-DF2): none, so it is a metal. The density of states at the Fermi level, averaged over about 0.1 eV, is 0.46 per eV per atom."]}, "run_times": {"this_calculation": ["VASP, rev-vdW-DF2 single point, 3 runs (4 atoms, light settings): from 22 s (75 k-points, spin-polarised) to 41 s (336 k-points, spin-polarised) on 16 vCPUs (AMD EPYC), summing to 97 s.", "The learned potential PET-OMat, finite-difference Hessian to precondition DFT's relaxation, 2 runs (4 atoms): 11 to 12 s each on 4 vCPUs (AMD EPYC).", "VASP, rev-vdW-DF2 relaxation, 2 runs (4 atoms): 99 s (240 k-points, 5 steps) and 4.7 min (1,408 k-points, 3 steps) on 16 vCPUs.", "VASP, rev-vdW-DF2 single point with band energies (4 atoms, 576 k-points, bands at 250 k-points): 78 s on 16 vCPUs (Intel Xeon).", "Together these used 2.5 vCPU-hours."]}}